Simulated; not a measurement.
{"formula": "Na6VBr6Cl2", "space_group": "Fm-3m", "property": "magnetocrystalline anisotropy and orbital moments", "method": {"name": "r²SCAN with spin–orbit coupling, in the projected form, by second variation", "program": "dft", "known_error": "On insulators with first-row d³ or high-spin d⁵ ions in our tests, it missed the measured anisotropy by up to 0.35 meV per magnetic atom. On eight of those in the DFT code, second variation missed by up to 0.13 meV, which was half of that crystal's measured value, and gave the wrong sign for one with a tiny anisotropy. r²SCAN has no unique form for spins that can tilt. On 60 random magnets with small cells, in the DFT code but with older PAW data and coarser k-meshes, the spin–orbit part in its multicollinear form, which we trust less, differed from the projected form's by a median of 21%, and had the other sign for 6. In the projected form, second variation came within 10% of self-consistent runs for 56 of the 58 of those that had both."}, "notes": ["These values belong to the calculated collinear order, which may well not be the real one, and another order would have others.", "Spin–orbit coupling is added to the collinear state by second variation. In r²SCAN the spin moments within atomic spheres are V ±2.60 μB. This calculation leaves out the U, so its moments and gap differ from the ground state's. Without spin–orbit coupling, and on a rough k-mesh, the gap is about 2.7 eV.", "The anisotropy is for 0 K, and includes the dipolar energy. We haven't tested the orbital moments against measurements.", "The remaining notes are on the crystal's structure and ground state.", "In our tests on five chlorides and bromides, the gap in r²SCAN with a U was up to 1.5 eV too narrow.", "r²SCAN+U+rVV10 can choose the wrong magnetic order, or give one to a crystal that really has none."], "caution": "Some of these results are doubtful; see the notes after them.", "values": {"anisotropy_constant_MJ_per_m3": -0.0021, "anisotropy_energy_meV_per_magnetic_atom": -0.005, "easy_plane_at_right_angles_to": "c", "direction_is_clear_of_the_known_error": false, "orbital_moments_μB": {"spins along c": {"V": -0.007}, "spins along a": {"V": -0.007}}}, "structure": {"cell": {"a": 11.509}, "sites": [["Na", "24d", 0, 0.25, 0.25], ["V", "4a", 0, 0, 0], ["Br", "24e", 0.233, 0, 0], ["Cl", "8c", 0.25, 0.25, 0.25]], "relaxed_in": "r²SCAN+U+rVV10 (U = 1 eV on V)", "starting_structure": "a calculated one, made by putting other elements into a structure from the Materials Project or the Crystallography Open Database and relaxing it with the learned potential PET-OMat"}, "ground_state": {"method": "r²SCAN+U+rVV10", "program": "dft", "energy_above_hull_meV_per_atom": 18, "magnetic_order": "antiferromagnetic", "kind_of_order_is_decided_in_this_method": false}, "notes_on_the_results": {"notes": ["In the calculated order, spins are opposed in 2/3 of the V–V pairs at 8.14 Å and in none at 11.51 Å. The real crystal's pattern can be another.", "The spins come out lying in the plane at right angles to c. Along c they cost 0.0050 meV per magnetic atom more, so K = −0.0021 MJ/m³. K is less than semilocal functionals usually miss by in an insulator, so which direction is easier isn't settled. The order has less symmetry than the crystal, and this is for the domain whose spins are reversed by the shortest step along [011] and kept by that along [110].", "In meV per magnetic atom, the energy along a less that along c is made of −0.0008 from spin–orbit coupling in second variation and −0.0041 from the dipolar fields between the atoms (without a sample's shape). Half the change in each element's spin–orbit energy is Na +0.0000, V +0.0000, Br −0.0009, Cl +0.0000. That splits what two elements cause together equally between them, and would add up to the first part if second order were exact.", "Orbital moments are means over a site's atoms, projected on orthogonalised (Löwdin) atomic orbitals, in second variation, and positive where parallel to the atom's spin.", "The dipolar part is summed over the spin density of the run without spin–orbit coupling. It leaves out each atom's field on itself, taking an atom to be all the points that lie nearest to it.", "In its projected form, r²SCAN sees the spin density only along the direction that is being tested, so a tilt of the spins away from that direction has no exchange field.", "The finest k-mesh has 144 points, with a smearing of 0.05 eV. The directions are compared by their free energies at that smearing. The PAW data and the cutoff, of 429 eV, are the defaults of the DFT code.", "The remaining notes are on the crystal's structure and ground state.", "The magnetic order is undecided, since the lowest states are too close to rank with confidence. The spins lie 8.1 Å or more apart and hardly couple, so they would be paramagnetic at all but the lowest temperatures.", "The gap depends on the order: in r²SCAN+U+rVV10 and on the same k-points, another state, with a net moment of 3.0 μB per formula unit, has a gap that is 0.08 eV narrower."]}, "run_times": {"this_property": ["r²SCAN single point (30 atoms, 18 k-points, spin-polarised): 12 s on 8 vCPUs (Intel Xeon).", "NumPy and SciPy, dipolar sum over the spin density: 15 s on 8 vCPUs (Intel Xeon).", "r²SCAN single point with force-theorem magnetic anisotropy, continued from the converged state, 2 runs (30 atoms, 18 k-points, spin-polarised): 51 s and 1.8 min (144-point k-mesh for the non-self-consistent bands) on 8 vCPUs (Intel Xeon).", "Together these used 25 vCPU-minutes."]}}